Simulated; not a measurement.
{"series": "Mn (in place of Rh) paired with another guest in Rh", "what_changes": "the other guest", "about": "These values are gathered from the members' own records, and the series may have further members that aren't given here. A pair of members is compared in the methods that have both. The methods disagree on it if two put it in opposite orders, each by more than any stated margin, and it's otherwise too close to tell if one is within that margin. Signs are counted likewise. A percentage is null where the mean size is within the margin. Agreement between methods doesn't show that they're right.", "quantities": [{"quantity": "the greatest binding energy among the forms calculated, positive where the two attract, in eV", "methods_and_checks": ["Plane-wave PAW DFT in VASP 6.6.1, at 0 K and with no zero-point energy, in one periodic supercell of the ideal crystal. The learned potential PET-MAD proposed starts, and r²SCAN relaxed them. PBEsol and RPBE are single points on those structures, scaled to each one's own volume, and might themselves prefer others. All three share r²SCAN's corrections for a denser k-mesh and for elastic images. Against five measured pairs of substitutional metals in Cu and Ag, r²SCAN's mean error is 0.03 eV (29%), and it missed our mark on their differences, so close members may be out of order. It binds six measured pairs with interstitial guests in Nb and Ta 8 to 80% too weakly, which met our mark for two interstitials, and missed it for an interstitial with a substitutional guest. Compounds haven't been checked. In three tests in Al and Cu, a larger cell moved r²SCAN's values by 0.001 to 0.08 eV (2 to 60%)."], "members": [{"member": "Mn (in place of Rh)", "note": "r²SCAN's are 4.65 Å apart. Its own record lists doubts.", "r²SCAN": -0.002, "PBEsol": -0.006, "RPBE": -0.002}, {"member": "O (between the sites)", "note": "r²SCAN's are 1.81 Å apart.", "r²SCAN": 0.611, "PBEsol": 0.808, "RPBE": 0.656}], "agreement": {"margin": 0.02, "all methods": {"on_each_member's_sign": {"agree": 1, "disagree": 0, "too_close_to_tell": 1}, "on_each_pair's_order": {"agree": 1, "disagree": 0}}, "PBEsol against r²SCAN": {"on_each_member's_sign": {"agree": 1, "disagree": 0, "too_close_to_tell": 1}, "on_each_pair's_order": {"agree": 1, "disagree": 0}, "mean_difference": 0.0965, "mean_absolute_difference_as_percent_of_the_mean_size": 32.8, "mean_absolute_difference_in_changes_between_members_as_percent_of_their_mean_size": 32.8}, "RPBE against r²SCAN": {"on_each_member's_sign": {"agree": 1, "disagree": 0, "too_close_to_tell": 1}, "on_each_pair's_order": {"agree": 1, "disagree": 0}, "mean_difference": 0.0225, "mean_absolute_difference_as_percent_of_the_mean_size": 7.3, "mean_absolute_difference_in_changes_between_members_as_percent_of_their_mean_size": 7.3}}}, {"quantity": "the binding energy of the closest form calculated (r²SCAN's lowest of any within 0.15 Å of the least distance), positive where the two attract, in eV", "methods_and_checks": ["Plane-wave PAW DFT in VASP 6.6.1, at 0 K and with no zero-point energy, in one periodic supercell of the ideal crystal. The learned potential PET-MAD proposed starts, and r²SCAN relaxed them. PBEsol and RPBE are single points on those structures, scaled to each one's own volume, and might themselves prefer others. All three share r²SCAN's corrections for a denser k-mesh and for elastic images. Against five measured pairs of substitutional metals in Cu and Ag, r²SCAN's mean error is 0.03 eV (29%), and it missed our mark on their differences, so close members may be out of order. It binds six measured pairs with interstitial guests in Nb and Ta 8 to 80% too weakly, which met our mark for two interstitials, and missed it for an interstitial with a substitutional guest. Compounds haven't been checked. In three tests in Al and Cu, a larger cell moved r²SCAN's values by 0.001 to 0.08 eV (2 to 60%)."], "members": [{"member": "Mn (in place of Rh)", "note": "r²SCAN's are 2.71 Å apart. Its own record lists doubts.", "r²SCAN": -0.022, "PBEsol": -0.019, "RPBE": -0.015}, {"member": "O (between the sites)", "note": "r²SCAN's are 1.81 Å apart.", "r²SCAN": 0.611, "PBEsol": 0.808, "RPBE": 0.656}], "agreement": {"margin": 0.02, "all methods": {"on_each_member's_sign": {"agree": 1, "disagree": 0, "too_close_to_tell": 1}, "on_each_pair's_order": {"agree": 1, "disagree": 0}}, "PBEsol against r²SCAN": {"on_each_member's_sign": {"agree": 1, "disagree": 0, "too_close_to_tell": 1}, "on_each_pair's_order": {"agree": 1, "disagree": 0}, "mean_difference": 0.1, "mean_absolute_difference_as_percent_of_the_mean_size": 31.6, "mean_absolute_difference_in_changes_between_members_as_percent_of_their_mean_size": 30.6}, "RPBE against r²SCAN": {"on_each_member's_sign": {"agree": 1, "disagree": 0, "too_close_to_tell": 1}, "on_each_pair's_order": {"agree": 1, "disagree": 0}, "mean_difference": 0.026, "mean_absolute_difference_as_percent_of_the_mean_size": 8.2, "mean_absolute_difference_in_changes_between_members_as_percent_of_their_mean_size": 6.0}}}]}